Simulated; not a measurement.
{"formula": "GaN", "space_group": "F-43m", "property": "relaxed structure and ground state", "method": {"name": "revPBE+D3", "program": "dft", "in_general": "The crystal is relaxed with density functional theory in a plane-wave PAW code, using revPBE+D3, with spin. That is revPBE, a GGA functional, with the D3(BJ) correction for dispersion forces. DFT starts from a learned potential's guess (PET-MAD or PET-OMat) where that lies near the starting structure, and from the starting structure too where the guess goes far. A few collinear magnetic orders are tried wherever a moment survives, and the relaxation keeps the starting symmetry unless such an order lowers it. All this is at 0 K, for perfectly ordered crystals, without zero-point energy, spin–orbit coupling or a Hubbard U."}, "values": {"volume_Å3_per_atom": 11.48, "density_g_per_cm3": 6.05, "formation_energy_eV_per_atom": -0.511, "band_gap_eV": 1.72, "least_direct_gap_eV": 1.72, "magnetic_order": "none"}, "structure": {"cell": {"a": 4.512}, "sites": [["Ga", "4a", 0, 0, 0], ["N", "4c", 0.25, 0.25, 0.25]], "relaxed_in": "revPBE+D3", "starting_structure": "a calculated one from the Open Quantum Materials Database", "before_relaxation": {"space_group": "F-43m", "cell": {"a": 4.516}, "sites": [["Ga", "4a", 0, 0, 0], ["N", "4c", 0.25, 0.25, 0.25]]}}, "notes_on_the_results": {"notes": ["Relaxed GaN: space group F-43m, 2 atoms in the primitive cell, 11.48 Å³ per atom, 6.05 g/cm³", "Neighbours: Ga has 4 N at 1.95 Å [GaN₄ tetrahedron]. N has 4 Ga at 1.95 Å. The shortest Ga–Ga distance is 3.19 Å.", "Formation energy: −0.511 eV per atom, from α-Ga (space group Cmce) and N₂ molecules.", "Magnetism: no moments survive from a start with parallel spins.", "Band gap (revPBE+D3): 1.72 eV, direct, at Γ."]}, "run_times": {"this_calculation": ["revPBE+D3 single point, 2 runs (2 atoms): 2 s (7×7×7 k-mesh, spin-polarised) and 2 s (12×12×12 k-mesh) on 4 vCPUs (AMD EPYC).", "revPBE+D3 relaxation (2 atoms, 7×7×7 k-mesh, 4 steps): 3 s on 4 vCPUs (AMD EPYC).", "revPBE+D3 single point with band energies, 2 runs (2 atoms, 7×7×7 k-mesh): 1 s (bands at 2 k-points) and 2 s (bands at 96 k-points) on 4 vCPUs (AMD EPYC).", "s-dftd3, D3 dispersion energies at several volumes (2 atoms): 1 s on 4 vCPUs (AMD EPYC).", "Together these used 44 vCPU-seconds."]}}